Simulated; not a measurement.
{"formula": "ScZrMoO6", "space_group": "P4_2nm", "property": "piezoelectric response", "method": {"name": "r²SCAN+U (U = 2.7 eV on Mo), from the Berry phases and stresses of strained cells, the Born charges and the vibrations at Γ, at 0 K, with those charges from Berry phases, and with the electronic permittivity in HSE06, in its magnetic order and averaged over that order's domains", "program": "dft", "known_error": "In our tests of r²SCAN on three crystals like wurtzite, d₃₃ was 2 to 20% from the measured one, and a soft crystal's coefficients, or those whose electrons' and atoms' parts largely cancel, can be much further off; none of those tests was on a magnet."}, "notes": ["The coefficients are the independent ones of one structural domain, in Voigt's notation, with x along a and y in the plane of a and b. e is for a held strain, and d for a free crystal. Both change sign in the inverted crystal.", "The remaining notes are on the crystal's structure and ground state.", "The gap in r²SCAN+U may be too narrow, but a U on Mo or W can also open a gap in a crystal that is really a metal.", "r²SCAN+U can choose the wrong magnetic order, or give one to a crystal that really has none.", "A U can give moments to a compound with one d electron that really has none, as it does the metal SrVO₃, and VO₂, whose ions really pair."], "caution": "Some of these results are doubtful; see the notes after them.", "structure": {"cell": {"a": 4.751, "c": 9.599}, "sites": [["Sc", "2a", 0, 0, 0], ["Zr", "2a", 0, 0, 0.3408], ["Mo", "2a", 0, 0, 0.6703], ["O", "4c", 0.1926, 0.1926, 0.8297], ["O", "4c", 0.1921, 0.1921, 0.509], ["O", "4c", 0.2143, 0.2143, 0.1713]], "relaxed_in": "r²SCAN+U (U = 2.7 eV on Mo)", "starting_structure": "a calculated one from the Alexandria database"}, "values": {"largest_longitudinal_e_C_per_m2": 0.22, "largest_longitudinal_d_pC_per_N": 1.1, "largest_shear_d_pC_per_N": 1.4, "size_of_hydrostatic_d_pC_per_N": 0.2, "largest_longitudinal_g_mV_m_per_N": 3.3, "largest_thickness_coupling_k2_percent": 0.0, "largest_shear_thickness_coupling_k2_percent": 0.0, "largest_clamped_film_e31f_C_per_m2": 0.21, "largest_harvesting_figure_GPa": 0.13, "e_C_per_m2": {"e15": -0.05, "e31": -0.12, "e33": 0.22}, "d_pC_per_N": {"d15": -0.6, "d31": -0.6, "d33": 1.1}, "elastic_constants_GPa": {"C11": 270, "C12": 184, "C13": 155, "C33": 388, "C44": 95.8, "C66": 193}}, "ground_state": {"method": "r²SCAN+U", "program": "dft", "energy_above_hull_meV_per_atom": 57, "magnetic_order": "antiferromagnetic"}, "notes_on_the_results": {"notes": ["Those differ slightly, which adds to the error of any difference between the runs, and can by itself fail a check.", "Perturbation theory here doesn't take r²SCAN with spin, so the electronic permittivity, on which k² and g rest in part, is HSE06's. The field's k-mesh was a little too coarse. So HSE06's response is corrected by half of the change that PBEsol+U shows from that mesh to a converged one, since HSE06's electronic permittivity changed by about that share in our tests. Uncorrected, the mean electronic permittivity is 5.01. In our tests HSE06's electronic permittivity was 5% below the measured one in MnO, and 7 to 25% below PBEsol+U's in four oxides.", "The longitudinal e is largest in size along c, at +0.22 C/m². Of that, −0.03 comes from the electrons with the atoms held, and +0.25 from the atoms' shifts, to which the vibration at 249 cm⁻¹ (57% Zr and 42% O, by kinetic energy) gives +0.61.", "A plate's most nearly longitudinal thickness vibration has a coupling k² of under 0.1%, however the plate is cut. A shear thickness vibration's k² is under 0.1% in any cut.", "In a film that its substrate holds in the plane, the transverse coefficient e₃₁,f, which is the charge on its faces for a stretch in the plane, is up to 0.21 C/m² in size, with the film's normal along (x, y, z) = (0.18, 0.18, 0.97). With that normal, e₃₁,f is −0.21 C/m² for a stretch along (x, y, z) = (0.71, −0.71, 0.00), against −0.15 for one across that. Of the −0.21, +0.04 comes from the electrons with the atoms held, and −0.25 from the atoms' shifts, to which the vibration at 249 cm⁻¹ (57% Zr and 42% O, by kinetic energy) gives −0.28. The harvesting figure e₃₁,f²/ε is up to 0.13 GPa, with the normal along c, where the film's relative permittivity is 36.2.", "In size, the largest longitudinal d is 1.1 pC/N, along c. The largest voltage coefficient g of a plate with electrodes on its faces, which is d over the free crystal's permittivity, both along its normal, is 3.3 mV m/N, along c. The largest shear coefficient of any cut is 1.4 pC/N in size, with the field along any direction 33° from c, and the shear in a plane that contains the field. The hydrostatic coefficient, which is the polarisation that an equal pressure on all sides gives, is 0.2 pC/N in size. For a field along the polar axis, in whichever sense gives the larger result, the least of the three principal strain coefficients is −0.6 pC/N. That is no further from zero than its error of 0.8 pC/N, so its sign isn't settled.", "For comparison, the crystal was relaxed again and calculated wholly in PBEsol, with a U of 4.38 eV on Mo. Its volume there is 1.0% smaller. Its gap on the k-mesh is then 1.69 eV. That gives a largest longitudinal e of 0.23 C/m² and d of 1.2 pC/N. That relaxation, and any run in PBEsol with phonons or Berry phases, count in this record's times, but not in its values."]}, "run_times": {"this_property": ["r²SCAN+U finite-difference Γ-point phonons with their ground state (36 atoms, 32 k-points, spin-polarised): 34 min on 16 vCPUs (Intel Xeon).", "r²SCAN+U single point with Berry-phase polarisation, 64 runs (36 atoms, spin-polarised): from 33 s (54 k-points) to 1.8 min (112 k-points) on 16 vCPUs, summing to 70 min.", "HSE06 single point (36 atoms, 12 k-points, spin-polarised): 8.0 min on 16 vCPUs (Intel Xeon).", "HSE06 DFPT permittivity and Born charges with their ground state (36 atoms, 12 k-points, spin-polarised): 1.7 h on 32 vCPUs (Intel Xeon).", "PBEsol+U single point, 2 runs (36 atoms, 24 k-points, spin-polarised): 34 to 37 s each on 4 vCPUs (AMD EPYC).", "PBEsol+U single point, 2 runs (36 atoms, 90 k-points, spin-polarised): 27 to 39 s each on 16 vCPUs.", "PBEsol+U search for the lowest filling of the orbitals (36 atoms, 12 k-points, spin-polarised, light settings): 2.9 min on 4 vCPUs (AMD EPYC).", "PBEsol+U single point with band energies, 6 runs (36 atoms, 90 k-points, spin-polarised): from 26 s (bands at 24 k-points) to 93 s (bands at 75 k-points) on 16 vCPUs, summing to 5.3 min.", "PBEsol+U DFPT permittivity and Born charges with their ground state (36 atoms, 12 k-points, spin-polarised): 4.0 min on 16 vCPUs (Intel Xeon).", "PBEsol+U DFPT permittivity and Born charges with their ground state (36 atoms, 32 k-points, further k-points of its own for the field's response, spin-polarised): 70 s on 16 vCPUs (Intel Xeon).", "PBEsol+U relaxation (36 atoms, 24 k-points, spin-polarised, 6 steps): 27 s on 16 vCPUs (AMD EPYC).", "PBEsol+U DFPT Γ-point phonons, permittivity and Born charges with their ground state (36 atoms, 32 k-points, further k-points of its own for the field's response, spin-polarised): 4.6 min on 16 vCPUs (Intel Xeon).", "PBEsol+U single point with Berry-phase polarisation, 9 runs (36 atoms, 112 k-points, spin-polarised): 44 s to 2.0 min each on 16 vCPUs, summing to 11 min.", "Together these used 93 vCPU-hours."]}}